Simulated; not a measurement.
{"formula": "Mn3(SeO3)4", "space_group": "P-1", "property": "electric field gradients and quadrupole couplings", "method": {"name": "r²SCAN+U+rVV10 (U = 1.7 eV on Mn)", "program": "dft", "known_error": "In our tests on 74 crystals, none a known magnet or with a U, 83 quadrupole couplings lay typically 10% from the measured ones, but small ones can be far off, and in four salts with nearly degenerate d orbitals Fe's Mössbauer splittings were mostly 1.6 to 3 times too large."}, "notes": ["The gradients are for atoms at rest. Vzz is the tensor's principal value of largest size. A coupling is the size of eQVzz/h, for the isotope's tabulated quadrupole moment Q (Stone, IAEA, INDC(NDS)-0833, 2021). A site's number counts its element's sites in the structure's order.", "The gradients are those of the magnetic state, whose order, uneven filling of the orbitals or slight distortion can give a site a gradient or an asymmetry that the structure's symmetry forbids. Where it makes a site's atoms differ, the largest is given. An NQR line leaves out the hyperfine field of that order, which would split it.", "The remaining notes are on the crystal's structure and ground state.", "In our tests on oxides, the gap in r²SCAN with a U missed measured ones by 0.5 eV on average, and was about as often too wide as too narrow.", "r²SCAN+U+rVV10 can choose the wrong magnetic order, or give one to a crystal that really has none."], "caution": "Some of these results are doubtful; see the notes after them.", "values": {"sites": {"Mn1": {"Vzz_1e21_V_per_m2": 2.03, "asymmetry": 0.42, "Vzz_axis": "at 86° to its shortest bond (to O)", "isotope": "55Mn", "quadrupole_coupling_size_MHz": 16.2, "highest_NQR_line_MHz": 4.7}, "Mn2": {"Vzz_1e21_V_per_m2": 3.25, "asymmetry": 0.93, "Vzz_axis": "at 12° to its shortest bond (to O)", "isotope": "55Mn", "quadrupole_coupling_size_MHz": 25.9, "highest_NQR_line_MHz": 6.93}, "Mn3": {"Vzz_1e21_V_per_m2": -3.33, "asymmetry": 0.63, "Vzz_axis": "at 85° to its shortest bond (to O)", "isotope": "55Mn", "quadrupole_coupling_size_MHz": 26.5, "highest_NQR_line_MHz": 7.47}, "Mn4": {"Vzz_1e21_V_per_m2": -5.34, "asymmetry": 0.24, "Vzz_axis": "at 21° to its shortest bond (to O)", "isotope": "55Mn", "quadrupole_coupling_size_MHz": 42.6, "highest_NQR_line_MHz": 12.6}, "Se1": {"Vzz_1e21_V_per_m2": -36.4, "asymmetry": 0.15}, "Se2": {"Vzz_1e21_V_per_m2": -36.8, "asymmetry": 0.25}, "Se3": {"Vzz_1e21_V_per_m2": -39.1, "asymmetry": 0.4}, "Se4": {"Vzz_1e21_V_per_m2": -36.8, "asymmetry": 0.27}, "O1": {"Vzz_1e21_V_per_m2": 14.3, "asymmetry": 0.33, "isotope": "17O", "quadrupole_coupling_size_MHz": 8.84, "highest_NQR_line_MHz": 2.6}, "O2": {"Vzz_1e21_V_per_m2": 12.6, "asymmetry": 0.64, "isotope": "17O", "quadrupole_coupling_size_MHz": 7.82, "highest_NQR_line_MHz": 2.2}, "O3": {"Vzz_1e21_V_per_m2": 11.8, "asymmetry": 0.86, "isotope": "17O", "quadrupole_coupling_size_MHz": 7.31, "highest_NQR_line_MHz": 1.98}, "O4": {"Vzz_1e21_V_per_m2": 13.1, "asymmetry": 0.59, "isotope": "17O", "quadrupole_coupling_size_MHz": 8.12, "highest_NQR_line_MHz": 2.3}, "O5": {"Vzz_1e21_V_per_m2": 10.3, "asymmetry": 0.72, "isotope": "17O", "quadrupole_coupling_size_MHz": 6.4, "highest_NQR_line_MHz": 1.77}, "O6": {"Vzz_1e21_V_per_m2": 13.2, "asymmetry": 0.55, "isotope": "17O", "quadrupole_coupling_size_MHz": 8.17, "highest_NQR_line_MHz": 2.33}, "O7": {"Vzz_1e21_V_per_m2": 13.8, "asymmetry": 0.13, "isotope": "17O", "quadrupole_coupling_size_MHz": 8.56, "highest_NQR_line_MHz": 2.56}, "O8": {"Vzz_1e21_V_per_m2": 13.1, "asymmetry": 0.22, "isotope": "17O", "quadrupole_coupling_size_MHz": 8.13, "highest_NQR_line_MHz": 2.42}, "O9": {"Vzz_1e21_V_per_m2": 13.9, "asymmetry": 0.32, "isotope": "17O", "quadrupole_coupling_size_MHz": 8.63, "highest_NQR_line_MHz": 2.54}, "O10": {"Vzz_1e21_V_per_m2": 13.4, "asymmetry": 0.4, "isotope": "17O", "quadrupole_coupling_size_MHz": 8.27, "highest_NQR_line_MHz": 2.41}, "O11": {"Vzz_1e21_V_per_m2": 14.4, "asymmetry": 0.12, "isotope": "17O", "quadrupole_coupling_size_MHz": 8.91, "highest_NQR_line_MHz": 2.66}, "O12": {"Vzz_1e21_V_per_m2": 12.7, "asymmetry": 0.38, "isotope": "17O", "quadrupole_coupling_size_MHz": 7.89, "highest_NQR_line_MHz": 2.3}}}, "structure": {"cell": {"a": 8.277, "b": 8.245, "c": 9.957, "alpha": 73.1, "beta": 93.73, "gamma": 57.71}, "sites": [["Mn", "1a", 0, 0, 0], ["Mn", "1b", 0, 0, 0.5], ["Mn", "2i", 0.0686, 0.2487, 0.2304], ["Mn", "2i", 0.0629, 0.6103, 0.3235], ["Se", "2i", 0.2697, 0.1933, 0.9644], ["Se", "2i", 0.2941, 0.1272, 0.5695], ["Se", "2i", 0.3071, 0.6766, 0.8355], ["Se", "2i", 0.3542, 0.7174, 0.329], ["O", "2i", 0.0479, 0.4216, 0.8647], ["O", "2i", 0.1018, 0.102, 0.6017], ["O", "2i", 0.1039, 0.7495, 0.9132], ["O", "2i", 0.1501, 0.7973, 0.1931], ["O", "2i", 0.141, 0.7261, 0.6745], ["O", "2i", 0.2011, 0.2799, 0.3846], ["O", "2i", 0.2206, 0.31, 0.6372], ["O", "2i", 0.2366, 0.9143, 0.3942], ["O", "2i", 0.2159, 0.0209, 0.9587], ["O", "2i", 0.2801, 0.1765, 0.1409], ["O", "2i", 0.3358, 0.5308, 0.4352], ["O", "2i", 0.4431, 0.4235, 0.9046]], "relaxed_in": "r²SCAN+U+rVV10 (U = 1.7 eV on Mn)", "starting_structure": "a calculated one from the Materials Project"}, "ground_state": {"method": "r²SCAN+U+rVV10", "program": "dft", "energy_above_hull_meV_per_atom": 42, "magnetic_order": "ferromagnetic", "kind_of_order_is_decided_in_this_method": false}, "notes_on_the_results": {"notes": ["By Löwdin's projections, Mn2's d orbitals hold 4.99 electrons, and dxy + dx²−y² − (dxz + dyz)/2 − dz² is +0.34, with z along the axis of Vzz; Mn3's d orbitals hold 5.00 electrons, and dxy + dx²−y² − (dxz + dyz)/2 − dz² is −0.39, with z along the axis of Vzz; Mn4's d orbitals hold 5.19 electrons, and dxy + dx²−y² − (dxz + dyz)/2 − dz² is −0.02, with z along the axis of Vzz. These counts move charge from anions to cations, so they compare only between sites with like neighbours, and to about 0.03 electron. A positive imbalance makes Vzz more positive, but uneven p orbitals, which aren't counted, often outweigh it.", "Where the asymmetry is near 1, Vzz's sign and axis say little.", "The remaining notes are on the crystal's structure and ground state.", "The crystal's relaxation moved far from the starting structure.", "The magnetic order is undecided, since the lowest states are too close to rank with confidence.", "The gap depends on the order: in r²SCAN+U+rVV10 and on the same k-points, another state, with opposed spins and no net moment, has a gap that is 0.22 eV wider.", "The electrons with a U may settle in several states, and this is the lowest that a search found in this cell."]}, "run_times": {"this_property": ["r²SCAN+U+rVV10 single point with electric field gradients (38 atoms, 96 k-points, spin-polarised): 2.8 min on 16 vCPUs (AMD EPYC).", "r²SCAN+U+rVV10 single point (38 atoms, 96 k-points, spin-polarised): 3.6 min on 16 vCPUs (AMD EPYC).", "Together these used 1.7 vCPU-hours."]}}